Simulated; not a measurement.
{"formula": "La2Fe3Si5", "space_group": "Ibam", "property": "Bader charges", "method": {"name": "r²SCAN, with Bader's analysis of the density", "program": "our DFT code", "known_error": "In our tests on over 100 crystals, our DFT code's and VASP's mean charges of an element differed by 0.01 e in the median, and by about 0.3 e at most, in perchlorates, where our DFT code's match a calculation with all the electrons."}, "notes": ["Sites are numbered by element in the order of the structure's list, and are given only where an element's atoms differ by 0.05 e or more.", "A Bader charge is not an oxidation state: in a salt it's usually smaller, and in an alloy it also counts how the atoms share the space.", "Our own script averages the atoms' charges, and gives any maximum of the density on a bond between two like atoms of a non-metal or metalloid to those atoms.", "Electrons between the atoms, as in an electride, count as an atom's unless the density has a maximum there.", "The remaining notes are on the crystal's structure and ground state.", "r²SCAN puts the magnetic metals Cr, Fe and Co too low in energy beside many of their compounds, so one that has been made can seem unstable, most of all where that element is among its competing phases.", "r²SCAN can give a metal moments that are too large, or that the real one lacks, and can choose the wrong order."], "caution": "The crystal's structure or ground state is in some doubt; see the notes after the results.", "structure": {"cell": {"a": 9.79, "b": 12.137, "c": 5.628}, "sites": [["La", "8j", 0.2338, 0.3682, 0], ["Fe", "4a", 0, 0, 0.25], ["Fe", "8j", 0.0939, 0.6392, 0], ["Si", "4b", 0.5, 0, 0.25], ["Si", "8g", 0, 0.2203, 0.25], ["Si", "8j", 0.1566, 0.1036, 0]], "relaxed_in": "r²SCAN", "starting_structure": "a guess, made by putting other elements into a known structure and scaling its cell"}, "values": {"mean_charges_e": {"La": 1.42, "Fe": -0.15, "Si": -0.47}, "charges_of_unlike_sites_e": {"Fe1": 0.04, "Fe2": -0.25, "Si1": -0.37, "Si2": -0.4, "Si3": -0.6}, "mean_basin_volumes_Å3": {"La": 19.8, "Fe": 13.8, "Si": 17.2}}, "ground_state": {"method": "r²SCAN", "program": "our DFT code", "energy_above_hull_meV_per_atom": 51, "magnetic_order": "antiferromagnetic"}, "notes_on_the_results": {"notes": ["The remaining notes are on the crystal's structure and ground state.", "In its magnetic order, a distortion strains the crystal by up to 0.2% and shifts atoms by up to 0.03 Å, which is averaged out in the structure that is given."]}, "run_times": {"this_property": ["Our DFT code, r²SCAN single point with Bader charges (40 atoms, 150 k-points, spin-polarised): 7.7 min on 16 vCPUs (Intel Xeon)."]}}